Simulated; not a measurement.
{"formula": "MnFeCoGa", "space_group": "Pmmm", "property": "magnetic ground state among collinear orders", "method": {"name": "r²SCAN", "program": "dft", "known_error": "On metals of V to Ni other than oxides and halides in our tests, it told rightly whether a magnet has a net moment or is an antiferromagnet in 82 of 96, made strong magnets' net moments 14% too large on average, and gave moments to 13 of 22 that have no magnetic order. Its competing phases and elements may have used any of our builds. Put on one zero, their energies agreed within 0.13 meV per atom in nine of ten, but about one magnetic run in fifty ended in another state."}, "notes": ["The moments are spins alone, and a site's is that within a sphere whose radius is about 0.4 of its atom's shortest bond.", "Moments that are too large can reverse the polarisation's sign, as they do in iron.", "r²SCAN puts the magnetic metals Cr, Fe and Co too low in energy beside many of their compounds, so one that has been made can seem unstable, most of all where that element is among its competing phases.", "In our tests r²SCAN made most magnetic metals' net moments too large, a few by over half. A weak moment can be several times too large, and even a large one may not be real."], "caution": "Some of these results are doubtful; see the notes after them.", "values": {"magnetic_order": "ferromagnetic", "kind_of_order_is_decided_in_this_method": true, "net_moment_μB_per_formula_unit": 7.38, "magnetisation_T": 1.73, "site_moments_μB": {"Mn": 3.24, "Fe": 2.66, "Co": 1.82, "Ga": -0.15}, "spin_polarisation_at_fermi_level_percent": -50, "list_of_orders": [{"order": "parallel spins", "energy_meV_per_magnetic_atom": 0}, {"order": "spins opposed in half of the Co–Mn pairs at 2.57 Å, none of the Co–Fe pairs at 2.57 Å and half of the Fe–Mn pairs at 2.67 Å", "energy_meV_per_magnetic_atom": 129}, {"order": "spins opposed in none of the Co–Mn pairs at 2.57 Å, half of the Co–Fe pairs at 2.57 Å and half of the Fe–Mn pairs at 2.67 Å", "energy_meV_per_magnetic_atom": 132}, {"order": "Fe opposed to Mn and Co (spins opposed in none of the Co–Mn pairs at 2.57 Å, all of the Co–Fe pairs at 2.57 Å and all of the Fe–Mn pairs at 2.67 Å)", "energy_meV_per_magnetic_atom": 250}, {"order": "Co opposed to Mn and Fe (spins opposed in all of the Co–Mn pairs at 2.57 Å, all of the Co–Fe pairs at 2.57 Å and none of the Fe–Mn pairs at 2.67 Å)", "energy_meV_per_magnetic_atom": 299}]}, "measured": ["Measured on CoFeMnGa (alloy, F-43m): ordered moment 0.85 μB (for Co, 295 K, XMCD sum rules).", "Measured on CoFeMnGa (F-43m): saturation moment per atom 0.8025 μB (5 K, SQUID magnetometry).", "Measured on CoFeMnGa (F-43m): saturation moment per atom 0.8 μB (5 K, SQUID magnetometry)."], "structure": {"cell": {"a": 3.774, "b": 3.768, "c": 3.489}, "sites": [["Mn", "1a", 0, 0, 0], ["Fe", "1f", 0.5, 0.5, 0], ["Co", "1g", 0, 0.5, 0.5], ["Ga", "1d", 0.5, 0, 0.5]], "relaxed_in": "r²SCAN", "starting_structure": "a calculated one from the Alexandria database"}, "ground_state": {"method": "r²SCAN", "program": "dft", "energy_above_hull_meV_per_atom": 57}, "notes_on_the_results": {"notes": ["By their coarse meshes of k-points, the list's energies can be several meV off.", "The polarisation is averaged over about 0.1 eV, and is negative since it favours the minority spin.", "This is the lowest state found from 14 collinear starts. The list's distances and energies, per Mn or Fe or Co atom, are from rougher runs with fewer k-points, on the structure relaxed from parallel spins. With the two compared states relaxed and with the full k-points, the best other state lies 119 meV per Mn or Fe or Co atom higher. The list leaves out further states, from +199 up."]}}